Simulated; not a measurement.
{"formula": "MgNb2O6", "space_group": "P4_2/mnm", "property": "effective masses", "method": {"name": "r²SCAN without spin–orbit coupling or phonons, as the bare bands' conductivity masses, averaged over each edge's carriers at 300 K", "program": "The DFT code and BoltzTraP2 26.3.1", "known_error": "In our tests against HSE06 with spin–orbit coupling, r²SCAN's mean masses were 8% off for the electrons of 12 semiconductors and 13% off for the holes of nine, which were mostly too light."}, "notes": ["A carrier's mass is the harmonic mean over directions.", "The distance to the next band is the least at one k-point, among the states within 0.1 eV of the edge.", "Coordinates of k are in the reciprocal axes of the conventional cell.", "The remaining notes are on the crystal's structure and ground state.", "The gap in r²SCAN is typically 20 to 30% too narrow, by our tests."], "structure": {"cell": {"a": 4.728, "c": 9.184}, "sites": [["Mg", "2a", 0, 0, 0], ["Nb", "4e", 0, 0, 0.3322], ["O", "4f", 0.3107, 0.3107, 0], ["O", "8j", 0.298, 0.298, 0.3247]], "relaxed_in": "r²SCAN", "starting_structure": "a guess, made by putting other elements into another crystal's structure, and relaxing or resizing it with learned potentials"}, "values": {"electron_mass_mₑ": 1.9, "electron_masses_by_direction_mₑ": {"in the ab plane": 3.3, "along c": 1.0}, "electron_density_of_states_mass_mₑ": 4.6, "effective_density_of_conduction_states_at_300_K_per_cm3": 2.5e+20, "conduction_bottom_at": "near k = (0.21, 0, 0)", "distance_to_the_next_conduction_band_eV": 0.54, "hole_mass_mₑ": 2.0, "hole_masses_by_direction_mₑ": {"in the ab plane": 1.8, "along c": 2.5}, "hole_density_of_states_mass_mₑ": 2.0, "effective_density_of_valence_states_at_300_K_per_cm3": 7e+19, "valence_top_at": "Γ", "distance_to_the_next_valence_band_eV": 0.26}, "ground_state": {"method": "r²SCAN", "program": "dft", "energy_above_hull_meV_per_atom": 36, "magnetic_order": "none"}, "notes_on_the_results": {"notes": ["The remaining notes are on the crystal's structure and ground state.", "The crystal lies 36 meV per atom above another structure of this formula, a measured one (COD 9012222) in space group Pbcn."]}, "run_times": {"this_property": ["r²SCAN single point with band energies, 3 runs (18 atoms, 75 k-points): from 5 s (bands at 1 k-point) to 13 s (bands at 40 k-points) on 4 vCPUs (AMD EPYC), summing to 26 s.", "r²SCAN single point with band energies, 4 runs (18 atoms, 75 k-points): from 7 s (bands at 180 k-points) to 20 s (bands at 320 k-points) on 16 vCPUs, summing to 51 s.", "BoltzTraP2, band interpolation and Boltzmann transport (18 atoms, 4 bands, 445 irreducible k-points): 12 s on 4 vCPUs (Intel Xeon).", "Together these used 16 vCPU-minutes."]}}